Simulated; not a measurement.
{"formula": "SrCa2BiP", "space_group": "P4/mmm", "property": "surface energy and band edges", "of": {"face": "(1 0 0)", "terminations": ["CaBi, with SrCaP at 2.70 Å beneath it as cut", "SrCaP, with CaBi at 2.70 Å beneath it as cut"]}, "method": {"name": "r²SCAN+rVV10 on a slab", "program": "dft"}, "notes": ["The cut breaks 6.5 Ca–Bi (3.93 Å), 6.5 Sr–Bi (3.82 Å) and 3.2 Ca–P (2.70 Å) bonds per nm², for the two new faces together.", "The slab's two sides differ, so its energy and stress are their means, and any pair of numbers is in the order of the terminations.", "The slab is bare and stoichiometric. A learned potential (PET-OMat) chose its cut.", "The values leave out spin–orbit coupling.", "The remaining notes are on the crystal's structure and ground state.", "Without spin–orbit coupling, the gap in r²SCAN+rVV10 of a compound of Pb, Bi or Po can be far wider than the real one, as it is in PbTe and Bi₂Te₃.", "With spin–orbit coupling a gap in r²SCAN+rVV10 is usually too narrow, so it needn't be nearer the real one than the gap without."], "caution": "Some of these results are doubtful; see the notes after them.", "values": {"mean_surface_energy_J_per_m2": null, "ionisation_energy_eV": null, "electron_affinity_eV": null}, "structure": {"cell": {"a": 5.4, "c": 5.719}, "sites": [["Sr", "1a", 0, 0, 0], ["Ca", "2e", 0, 0.5, 0.5], ["Bi", "1c", 0.5, 0.5, 0], ["P", "1b", 0, 0, 0.5]], "relaxed_in": "r²SCAN+rVV10", "starting_structure": "a calculated one from the Alexandria database", "slab": {"atoms": 20, "thickness_A": 21.6, "surface_cell": {"a": 5.4, "b": 5.72, "gamma": 90.0}}}, "ground_state": {"method": "r²SCAN+rVV10", "program": "dft", "energy_above_hull_meV_per_atom": 103, "magnetic_order": "none"}, "notes_on_the_results": {"notes": ["As cut, the slab seems to have an electric field inside, from a polar cut or from charge that passes between its sides, and it wasn't relaxed. Another termination of this face needn't have one. Such a field tilts a slab's levels, and makes its energy depend on its thickness. So its figures are unreliable, and none is given as a value."], "on_the_method": {"known_error": "None applies, since it gives no value."}}, "run_times": {"this_property": ["The learned potential PET-OMat, first guess at the structure, which DFT may not use (5 atoms): 6 s on 4 vCPUs (AMD EPYC).", "The learned potential PET-OMat, screening and relaxations of candidate slabs, 3 runs (at most 128 atoms): from 90 s (1 face) to 6.9 min (12 faces) on 16 vCPUs, summing to 11 min.", "r²SCAN+rVV10 single point, 7 runs: from 11 s (5 atoms, 6×6×6 k-mesh) to 61 s (20 atoms, 36 k-points, cell with vacuum) on 4 vCPUs (Intel Xeon), summing to 3.6 min.", "r²SCAN+rVV10 single point, 11 runs: from 18 s (10 atoms, 126 k-points) to 3.2 min (60 atoms, 9 k-points, cell with vacuum) on 16 vCPUs, summing to 12 min.", "r²SCAN+rVV10 relaxation in a fixed cell, 4 runs (cell with vacuum, 7 steps): from 61 s (40 atoms, 10 k-points) to 2.4 min (60 atoms, 4 k-points) on 16 vCPUs (Intel Xeon), summing to 6.0 min.", "r²SCAN+rVV10 single point with band energies (40 atoms, 18 k-points, bands at 18 k-points, cell with vacuum): 63 s on 16 vCPUs (AMD EPYC).", "r²SCAN+rVV10 single point with band energies, 2 runs (5 atoms, bands at 1 k-point): 8 s (108 k-points) and 8 s (5×5×5 k-mesh) on 4 vCPUs (Intel Xeon).", "HSE06 single point (5 atoms, 5×5×5 k-mesh): 10 s on 16 vCPUs (AMD EPYC).", "Together these used 8.1 vCPU-hours.", "These runs were for 5 cuts of its faces together."]}}